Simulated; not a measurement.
{"title": "GeH₄(g) → GeH₃* + H*, at the two atoms of one dimer (bare Ge and bare Ge) on otherwise H-covered Si(001)-2×1", "sort": "dissociative adsorption", "process": "epitaxy on Si from the vapour, or its doping, pretreatment or contamination", "equation": "GeH₄(g) → GeH₃* + H*", "surface": "H-covered Si(001)-2×1: rows of dimers, eight to a cell. Each dangling bond bears H, except at the reacting site. The site is the two atoms of one dimer (Ge and Ge), which are bare. What it costs to uncover a site isn't counted. In the equation, * marks a group on the surface.", "molecules": ["germane"], "series": [{"series": "dissociative adsorption, as the site's atoms change (reaction: GeH₄(g) → GeH₃* + H*; crystal: Si; face: (001)-2×1; cover of the other sites: H; site: the two atoms of one dimer)", "what_changes": "the site's atoms", "here": "at the two atoms of one dimer (bare Ge and bare Ge)"}, {"series": "dissociative adsorption, as the reaction changes (crystal: Si; face: (001)-2×1; cover of the other sites: H; at the two atoms of one dimer (bare Ge and bare Ge))", "what_changes": "the reaction", "here": "GeH₄(g) → GeH₃* + H*"}, {"series": "dissociative adsorption, as the cover of the other sites changes (reaction: GeH₄(g) → GeH₃* + H*; crystal: Si; face: (001)-2×1; at the two atoms of one dimer (bare Ge and bare Ge))", "what_changes": "the cover of the other sites", "here": "H"}, {"series": "dissociative adsorption, as the face changes (reaction: GeH₄(g) → GeH₃* + H*; crystal: Si; cover of the other sites: H; site's atoms: Ge and Ge)", "what_changes": "the face", "here": "(001)-2×1, at the two atoms of one dimer (bare Ge and bare Ge)"}], "method": {"slab": "The slab has 7 atomic layers, and was built at the bulk's r²SCAN+rVV10 lattice constants. Its lowest two layers are held, as is the underside's ending of H. The top's reconstruction and cover were chosen, and weren't tested against others. For this record DFT relaxed all but the 64 held atoms of the slab's 158 (Ge₂Si₁₁₀H₄₆), in a periodic cell of 15.37 by 15.37 Å at 90° (2.36 nm²) that is 25 Å high.", "dft": "Plane-wave PAW DFT in our DFT code, with a cutoff of 510 eV (around which the plane waves fade out), the single k-point (0.25, 0.25), Gaussian smearing of 0.02 eV and a dipole correction. Each gas is one molecule in a box, at the same cutoff. Structures were converged on r²SCAN+rVV10's own forces, to 0.03 eV/Å unless a doubt says otherwise, by our optimiser, in which a learned potential only chooses the next point. Each energy is then a single point with a search for lower electronic states, magnetic ones included. The values in HSE06-D3(BJ), rev-vdW-DF2, RPBE and ωB97M-V are such single points on r²SCAN+rVV10's structures, and not those methods' own minima or saddles. RPBE has no dispersion term, so can put a state that dispersion binds, as it does a large adsorbed molecule, far too high.", "search": "Paths were searched with the potential PET-MAD (PET-MAD-S 1.6, learned from r²SCAN without spin), with D3(BJ) added. From 2 choices of reacting atoms it relaxed 99 poses with the bonds half made, tried to climb from 5 of them to saddles, and drove the bonds from 10 other starts, and found 8 paths, repeats included. 2 of the lowest paths were then tried in DFT. The record gives one that runs downhill from the gas if there is one, and otherwise the lowest, preferring those without side reactions. Each saddle has a negative curvature in DFT, and was followed down on both sides. A lower path, or another reaction altogether, may exist. Any barrier between the gas and the path's start wasn't searched for in DFT.", "clusters": "A value “on a cluster” is the slab's in ωB97M-V, plus the named method's less ωB97M-V's on H16Ge3Si7, which is cut from each structure around the reacting atoms, with H on its 12 cut bonds. A gas is its own cluster. Those runs are our DFT code's, all-electron and scalar-relativistic, with the functionals in x2c-TZVPPall with added diffuse functions, and with no counterpoise correction. CCSD(T) is on restricted Hartree–Fock orbitals, with a frozen core and frozen natural orbitals, in x2c-TZVPPall, and MP2 adds the step to x2c-QZVPPall with diffuse functions, without extrapolating. Whatever the cluster leaves out, such as most of a molecule's binding by dispersion, stays the hybrid's. As a test of the cut, the change from r²SCAN+rVV10 to ωB97M-V in the barrier differs by 0.03 eV between cluster and slab, or 5% of that value.", "zero_point_terms": "They are harmonic, from the vibrations of 11 atoms at and around the reacting bonds, with all the others held. Each is for r²SCAN+rVV10's own states, and needn't suit a method whose value is between others.", "warnings": "The optimiser's points go through the program's interface for dynamics, which can warn of a trajectory's energy whenever the search jumps to an unrelated structure. A real change of electronic state at a given structure shows against its single point, and is then listed as a doubt."}, "known_errors": ["This sort of step missed our check against measurements. Against 3 measured activation energies of hydrides' and HCl's sticking on Si(001) and Ge(001), with zero-point terms added and the lowest of our mechanisms for each, r²SCAN+rVV10 was off by 0.33 eV on average (98% of their mean size), and too low in each. On the same structures the error was 0.26 eV (77%) in HSE06-D3(BJ), 0.21 eV (62%) in rev-vdW-DF2, 0.19 eV (57%) in RPBE. An apparent activation energy of sticking is only a rough measure of the saddle's energy from the gas.", "In 94 random steps of this kind, a second search with two to four times the tries found a path more than 0.1 eV lower, or one with no barrier, in 6, where barriers averaged 1.0 eV. Six slower ones hadn't ended, and neither search can find a mechanism that wasn't among its routes.", "On our structures, mostly of non-metals, VASP's single points repeated 133 of r²SCAN+rVV10's barriers to 0.008 eV on average (1% of their mean size), and 159 reaction energies to 0.012 eV (1%). A finer k-mesh moved such values by under 0.01 eV on average (under 1%), and by 0.17 eV at most.", "Energies are electronic ones, extrapolated to no smearing, with no zero-point, thermal or entropy terms and no spin–orbit coupling. They hold for this slab and coverage, and the slab's size wasn't varied for this case."], "reacting_bonds": {"site_and_mechanism": "GeH₃ goes to a surface Ge atom and H to the other", "bonds_to_form": ["Ge159–Ge12", "H160–Ge11"], "bonds_to_break": ["Ge159–H160"]}, "outcome": "One saddle was found on the path.", "values": [{"quantity": "barrier", "definition": "The energy of the saddle less that of the path's start.", "eV": {"r²SCAN+rVV10": 0.55, "CCSD(T) on a cluster": 0.71, "HSE06-D3(BJ)": 0.59, "rev-vdW-DF2": 0.61, "RPBE": 0.63, "ωB97M-V": 0.76}, "agreement": "The slab's 4 methods with dispersion span 0.21 eV, or 38% of r²SCAN+rVV10's value.", "zero_point_term_to_add_eV": {"r²SCAN+rVV10": -0.05}}, {"quantity": "saddle's energy from the gas", "definition": "The energy of the saddle less that of the reactants apart. It's negative where the saddle lies below the gas's level.", "eV": {"r²SCAN+rVV10": 0.22, "CCSD(T) on a cluster": 0.4, "HSE06-D3(BJ)": 0.16, "rev-vdW-DF2": 0.31, "RPBE": 0.68, "ωB97M-V": 0.37}, "agreement": "The slab's 4 methods with dispersion agree on the sign, and span 0.21 eV, or 95% of r²SCAN+rVV10's value. RPBE, without dispersion, has the same sign as r²SCAN+rVV10.", "zero_point_term_to_add_eV": {"r²SCAN+rVV10": -0.02}}, {"quantity": "reverse barrier", "definition": "The energy of the saddle less that of the path's end.", "eV": {"r²SCAN+rVV10": 2.17, "CCSD(T) on a cluster": 2.44, "HSE06-D3(BJ)": 2.21, "rev-vdW-DF2": 1.95, "RPBE": 1.93, "ωB97M-V": 2.44}, "agreement": "The slab's 4 methods with dispersion span 0.49 eV, or 23% of r²SCAN+rVV10's value.", "zero_point_term_to_add_eV": {"r²SCAN+rVV10": -0.06}}, {"quantity": "largest rise", "definition": "Each method's own largest rise from one state to a later one, between the reactants and the products, among the states that it calculated. In r²SCAN+rVV10 it's from the path's start to the saddle.", "eV": {"r²SCAN+rVV10": 0.55, "CCSD(T) on a cluster": 0.71, "HSE06-D3(BJ)": 0.59, "rev-vdW-DF2": 0.61, "RPBE": 0.68, "ωB97M-V": 0.76}, "agreement": "The slab's 4 methods with dispersion span 0.21 eV, or 38% of r²SCAN+rVV10's value.", "zero_point_term_to_add_eV": {"r²SCAN+rVV10": -0.05}}, {"quantity": "adsorption energy", "definition": "The energy of the path's start less that of the reactants apart. It's negative where the gas binds, before it reacts. Only places near the reacting sites were searched.", "eV": {"r²SCAN+rVV10": -0.33, "CCSD(T) on a cluster": -0.31, "HSE06-D3(BJ)": -0.43, "rev-vdW-DF2": -0.3, "RPBE": 0.05, "ωB97M-V": -0.38}, "agreement": "The slab's 4 methods with dispersion agree on the sign, and span 0.13 eV, or 39% of r²SCAN+rVV10's value. RPBE, without dispersion, has the opposite sign to r²SCAN+rVV10.", "zero_point_term_to_add_eV": {"r²SCAN+rVV10": 0.02}}, {"quantity": "reaction energy", "definition": "The energy of the path's end less that of the reactants apart. It's negative where the step releases energy. The product is the minimum in which this path ends, and may not be the lowest.", "eV": {"r²SCAN+rVV10": -1.95, "CCSD(T) on a cluster": -2.04, "HSE06-D3(BJ)": -2.05, "rev-vdW-DF2": -1.64, "RPBE": -1.25, "ωB97M-V": -2.07}, "agreement": "The slab's 4 methods with dispersion agree on the sign, and span 0.43 eV, or 22% of r²SCAN+rVV10's value. RPBE, without dispersion, has the same sign as r²SCAN+rVV10.", "zero_point_term_to_add_eV": {"r²SCAN+rVV10": 0.04}}], "rate_constants": {"about": "log₁₀ of rates in s⁻¹ over one saddle at one site, by harmonic transition-state theory. Each takes its method's energies, and r²SCAN+rVV10's quantum vibrations of the atoms that the zero-point terms cover, with those under 50 cm⁻¹ raised to that. The spread is that of the methods with dispersion. It isn't the whole error, since tunnelling, other paths, anharmonic motion and the other atoms' entropy are left out. None is given where a barrier is too low for the theory, or from a molecule that the method binds by under 3kT. They haven't been checked against measurements, and aren't rates of growth or etching.", "tables": [{"of": "From the gas over the saddle. It's for a free site and an ideal gas at 1 Torr, and holds while adsorbed molecules mostly desorb again. None is given where they would mostly fill the site.", "rates": [{"celsius": 400, "log10_per_second": {"r²SCAN+rVV10": 1.1, "CCSD(T) on a cluster": -0.2, "HSE06-D3(BJ)": 1.5, "rev-vdW-DF2": 0.4, "RPBE": -2.4, "ωB97M-V": 0.0}, "spread_in_decades": 1.7}, {"celsius": 600, "log10_per_second": {"r²SCAN+rVV10": 1.6, "CCSD(T) on a cluster": 0.6, "HSE06-D3(BJ)": 1.9, "rev-vdW-DF2": 1.1, "RPBE": -1.1, "ωB97M-V": 0.7}, "spread_in_decades": 1.3}, {"celsius": 800, "log10_per_second": {"r²SCAN+rVV10": 2.0, "CCSD(T) on a cluster": 1.1, "HSE06-D3(BJ)": 2.2, "rev-vdW-DF2": 1.6, "RPBE": -0.2, "ωB97M-V": 1.3}, "spread_in_decades": 1.1}, {"celsius": 1000, "log10_per_second": {"r²SCAN+rVV10": 2.3, "CCSD(T) on a cluster": 1.6, "HSE06-D3(BJ)": 2.5, "rev-vdW-DF2": 1.9, "RPBE": 0.4, "ωB97M-V": 1.7}, "spread_in_decades": 0.9}]}, {"of": "From the path's start over the saddle. The molecule can desorb instead, so this doesn't rank gases by how readily they react.", "rates": [{"celsius": 400, "log10_per_second": {"r²SCAN+rVV10": 8.3, "CCSD(T) on a cluster": 7.1, "HSE06-D3(BJ)": 8.0, "rev-vdW-DF2": 7.8, "RPBE": null, "ωB97M-V": 6.7}, "spread_in_decades": 1.6}, {"celsius": 600, "log10_per_second": {"r²SCAN+rVV10": 9.2, "CCSD(T) on a cluster": 8.3, "HSE06-D3(BJ)": 9.0, "rev-vdW-DF2": 8.8, "RPBE": null, "ωB97M-V": 8.0}, "spread_in_decades": 1.2}, {"celsius": 800, "log10_per_second": {"r²SCAN+rVV10": 9.7, "CCSD(T) on a cluster": 9.0, "HSE06-D3(BJ)": 9.6, "rev-vdW-DF2": null, "RPBE": null, "ωB97M-V": 8.8}}, {"celsius": 1000, "log10_per_second": {"r²SCAN+rVV10": null, "CCSD(T) on a cluster": null, "HSE06-D3(BJ)": 10.0, "rev-vdW-DF2": null, "RPBE": null, "ωB97M-V": 9.3}}]}, {"of": "Backwards from the path's end over the saddle.", "rates": [{"celsius": 400, "log10_per_second": {"r²SCAN+rVV10": -3.1, "CCSD(T) on a cluster": -5.1, "HSE06-D3(BJ)": -3.4, "rev-vdW-DF2": -1.5, "RPBE": -1.3, "ωB97M-V": -5.1}, "spread_in_decades": 3.6}, {"celsius": 600, "log10_per_second": {"r²SCAN+rVV10": 0.6, "CCSD(T) on a cluster": -1.0, "HSE06-D3(BJ)": 0.3, "rev-vdW-DF2": 1.8, "RPBE": 2.0, "ωB97M-V": -1.0}, "spread_in_decades": 2.8}, {"celsius": 800, "log10_per_second": {"r²SCAN+rVV10": 2.9, "CCSD(T) on a cluster": 1.6, "HSE06-D3(BJ)": 2.7, "rev-vdW-DF2": 3.9, "RPBE": 4.0, "ωB97M-V": 1.6}, "spread_in_decades": 2.3}, {"celsius": 1000, "log10_per_second": {"r²SCAN+rVV10": 4.5, "CCSD(T) on a cluster": 3.4, "HSE06-D3(BJ)": 4.3, "rev-vdW-DF2": 5.3, "RPBE": 5.4, "ωB97M-V": 3.4}, "spread_in_decades": 1.9}]}]}, "states": {"about": "All of these are r²SCAN+rVV10's, unless a key names another method. An atom's number is its place in the cell, and a bonded neighbour is any atom within about 1.3 times the sum of the covalent radii, which at a saddle can be a mere contact. Energies count from the surface before the step, with any arriving gas far away. An imaginary wavenumber is from DFT's curvature along a direction that the optimiser's model gave, so its size is a lower limit. Stiff vibrations are the harmonic ones above 1300 cm⁻¹, of the atoms around the reacting bonds alone. Bader's charges are left out where their basins were doubtful, and on a slab with covalent bonds between like atoms, where their signs can mislead. Löwdin's are on another scale, and are too positive by the electrons that their orbitals miss, as their mean shows. A slab's gap and edges are those of the whole thin slab at its k-points, surface states and underside included, so they aren't the material's own. Those points omit Γ, so they can overstate even the slab's gap, and serve only to compare states. Where a molecule has no bound empty level, its LUMO is a state of its box. The dipole is the whole cell's, and is positive where its positive end is on top.", "in_order": [{"state": "the surface before the step", "is": "a minimum", "bonded_neighbours_Å": {"Ge11": "Si23 2.38, Si27 2.38, Ge12 2.48", "Ge12": "Si24 2.47, Si28 2.47, Ge11 2.48"}, "loewdin_charges_e": {"Ge11": 0.19, "Ge12": -0.16, "mean of all atoms": 0.04}, "gap_eV": {"r²SCAN+rVV10": 1.22, "HSE06-D3(BJ)": 1.64}, "band_edges_from_the_vacuum_eV": {"r²SCAN+rVV10": {"highest_filled": -5.28, "lowest_empty": -4.06}, "HSE06-D3(BJ)": {"highest_filled": -5.48, "lowest_empty": -3.83}}, "dipole_e_Å": 0.16}, {"state": "the arriving gas", "is": "a molecule of GeH₄", "lengths_Å": {"Ge159–H160": 1.52}, "stiff_vibrations_per_cm": [2165, 2175, 2176, 2176], "bonded_neighbours_Å": {"Ge159": "H160 1.52, H163 1.52, H162 1.52, H161 1.52", "H160": "Ge159 1.52"}, "loewdin_charges_e": {"Ge159": 0.39, "H160": -0.04, "mean of all atoms": 0.04}, "homo_lumo_gap_eV": {"r²SCAN+rVV10": 8.5, "HSE06-D3(BJ)": 8.66}}, {"state": "the path's start", "is": "a minimum", "energy_eV": -0.33, "lengths_Å": {"Ge159–Ge12": 3.96, "H160–Ge11": 1.98, "Ge159–H160": 1.58}, "stiff_vibrations_per_cm": [1846, 2156, 2197, 2210], "bonded_neighbours_Å": {"Ge11": "Si27 2.39, Si23 2.39, Ge12 2.52", "Ge12": "Si24 2.47, Si28 2.47, Ge11 2.52", "Ge159": "H161 1.51, H163 1.51, H162 1.52, H160 1.58", "H160": "Ge159 1.58"}, "loewdin_charges_e": {"Ge11": 0.16, "Ge12": -0.2, "Ge159": 0.47, "H160": -0.06, "mean of all atoms": 0.04}, "gap_eV": {"r²SCAN+rVV10": 1.54, "HSE06-D3(BJ)": 1.97}, "dipole_e_Å": 0.51}, {"state": "the saddle", "is": "a saddle", "energy_eV": 0.22, "lengths_Å": {"Ge159–Ge12": 2.97, "H160–Ge11": 1.67, "Ge159–H160": 1.82}, "angles_deg": {"H160–Ge159–Ge12": 75, "Ge159–H160–Ge11": 124}, "imaginary_wavenumber_per_cm": 287, "stiff_vibrations_per_cm": [1545, 2056, 2132, 2176], "bonded_neighbours_Å": {"Ge11": "H160 1.67, Si27 2.39, Si23 2.39, Ge12 2.51", "Ge12": "Si28 2.43, Si24 2.43, Ge11 2.51, Ge159 2.97", "Ge159": "H163 1.52, H161 1.52, H162 1.54, H160 1.82, Ge12 2.97", "H160": "Ge11 1.67, Ge159 1.82"}, "loewdin_charges_e": {"Ge11": 0.11, "Ge12": -0.21, "Ge159": 0.48, "H160": -0.05, "mean of all atoms": 0.04}, "gap_eV": {"r²SCAN+rVV10": 1.41, "HSE06-D3(BJ)": 1.8}, "dipole_e_Å": 0.43}, {"state": "the path's end", "is": "a minimum", "energy_eV": -1.95, "lengths_Å": {"Ge159–Ge12": 2.42, "H160–Ge11": 1.54, "Ge159–H160": 4.14}, "stiff_vibrations_per_cm": [2060, 2117, 2132, 2135], "bonded_neighbours_Å": {"Ge11": "H160 1.54, Si23 2.39, Si27 2.39, Ge12 2.50", "Ge12": "Si28 2.39, Si24 2.40, Ge159 2.42, Ge11 2.50", "Ge159": "H163 1.53, H162 1.53, H161 1.53, Ge12 2.42", "H160": "Ge11 1.54"}, "loewdin_charges_e": {"Ge11": 0.06, "Ge12": -0.04, "Ge159": 0.28, "H160": -0.02, "mean of all atoms": 0.04}, "gap_eV": {"r²SCAN+rVV10": 1.99, "HSE06-D3(BJ)": 2.44}, "dipole_e_Å": 0.22}]}, "structures": {"about": "Positions in Å of the reacting groups and the atoms that hold them, with the vacuum along +z. The slab is periodic in its plane, so two bonded atoms may be printed a cell apart. The minima and saddles are r²SCAN+rVV10's.", "the path's start": "Ge11 8.68 7.69 14.72; Ge12 11.10 7.69 15.41; Si23 7.79 5.70 13.73; Si24 11.43 5.83 13.82; Si27 7.79 9.67 13.74; Si28 11.43 9.54 13.82; Ge159 8.00 7.71 17.87; H160 7.56 7.67 16.36; H161 8.80 8.98 18.06; H162 6.69 7.71 18.63; H163 8.82 6.46 18.12", "the saddle": "Ge11 8.53 7.69 14.80; Ge12 11.00 7.69 15.26; Si23 7.77 5.69 13.74; Si24 11.44 5.79 13.80; Si27 7.77 9.69 13.74; Si28 11.44 9.58 13.80; Ge159 9.41 7.64 17.77; H160 8.16 7.69 16.43; H161 10.18 8.89 18.15; H162 8.10 7.67 18.58; H163 10.06 6.29 18.02", "the path's end": "Ge11 8.37 7.69 15.03; Ge12 10.87 7.69 15.05; Si23 7.79 5.74 13.77; Si24 11.43 5.75 13.77; Si27 7.79 9.63 13.77; Si28 11.42 9.63 13.75; Ge159 11.88 7.77 17.25; H160 7.81 7.69 16.46; H161 13.04 8.76 17.23; H162 10.87 8.23 18.30; H163 12.41 6.39 17.64"}, "run_times": ["relaxations with the learned potential PET-MAD and D3(BJ) (158 atoms): 49 s on 8 vCPUs (AMD EPYC).", "search for the step's paths with the learned potential PET-MAD and D3(BJ) (163 atoms): 838 s on 16 vCPUs (Intel Xeon).", "r²SCAN+rVV10 relaxation in our DFT code, with the learned potential PET-MAD choosing the steps, 4 runs (158 to 163 atoms): 53 to 160 s each on 16 vCPUs (AMD EPYC, Intel Xeon).", "r²SCAN+rVV10 single point in our DFT code, with a search for lower electronic states, 7 runs (158 to 163 atoms): 80 to 152 s each on 16 vCPUs (AMD EPYC, Intel Xeon).", "r²SCAN+rVV10 relaxation of a molecule in our DFT code, with the learned potential PET-MAD choosing the steps (5 atoms): 18 s on 8 vCPUs (AMD EPYC).", "r²SCAN+rVV10 single point of a molecule in our DFT code, with a search for lower electronic states (5 atoms): 19 s on 8 vCPUs (AMD EPYC).", "r²SCAN+rVV10 search for saddles and their ends in our DFT code, with the learned potential PET-MAD choosing the steps (163 atoms): 623 s on 16 vCPUs (AMD EPYC).", "rev-vdW-DF2 single point of a molecule in our DFT code, with a search for lower electronic states (5 atoms): 11 s on 8 vCPUs (AMD EPYC).", "RPBE single point of a molecule in our DFT code, with a search for lower electronic states (5 atoms): 6 s on 8 vCPUs (AMD EPYC).", "HSE06-D3(BJ) single point of a molecule in our DFT code, with a search for lower electronic states (5 atoms): 16 s on 8 vCPUs (AMD EPYC).", "ωB97M-V single point of a molecule in our DFT code, with a search for lower electronic states (5 atoms): 36 s on 8 vCPUs (AMD EPYC).", "rev-vdW-DF2 single point in our DFT code, with a search for lower electronic states (158 atoms): 59 s on 16 vCPUs (AMD EPYC).", "RPBE single point in our DFT code, with a search for lower electronic states (158 atoms): 41 s on 16 vCPUs (AMD EPYC).", "HSE06-D3(BJ) single point in our DFT code, with a search for lower electronic states (158 atoms): 26 s on one H200.", "ωB97M-V single point in our DFT code, with a search for lower electronic states (158 atoms): 66 s on one H200.", "rev-vdW-DF2 single points on 3 structures in our DFT code, with a search for lower electronic states (163 atoms): 213 s on 16 vCPUs (AMD EPYC).", "RPBE single points on 3 structures in our DFT code, with a search for lower electronic states (163 atoms): 152 s on 16 vCPUs (AMD EPYC).", "HSE06-D3(BJ) single points on 3 structures in our DFT code, with a search for lower electronic states (163 atoms): 64 s on one H200.", "ωB97M-V single points on 3 structures in our DFT code, with a search for lower electronic states (163 atoms): 195 s on one H200.", "r²SCAN+rVV10 force constants by finite differences in our DFT code, 4 runs (158 to 163 atoms): 310 to 1,270 s each on 16 vCPUs (AMD EPYC, Intel Xeon).", "r²SCAN+rVV10 force constants by finite differences in our DFT code (5 atoms): 53 s on 8 vCPUs (AMD EPYC).", "single points of a molecule or a capped cluster in HSE06-D3(BJ), ωB97M-V, r²SCAN+rVV10, in a triple-zeta basis, in our DFT code, 5 runs (5 to 26 atoms): 4 to 51 s each on 8 vCPUs (AMD EPYC).", "CCSD(T) of a molecule or a capped cluster in a triple-zeta basis, with MP2 in a quadruple-zeta one, in our DFT code, 4 runs (21 to 26 atoms): 72 to 411 s each on 32 vCPUs (AMD EPYC, Intel Xeon).", "CCSD(T) of a molecule or a capped cluster in a triple-zeta basis, with MP2 in a quadruple-zeta one, in our DFT code (5 atoms): 5 s on 8 vCPUs (AMD EPYC)."]}